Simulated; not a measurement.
{"formula": "NiSeCl", "space_group": "Pmmn", "property": "magnetic moments under pressure", "method": {"name": "r²SCAN+rVV10, from cells of slightly less and more volume with the shape and atoms relaxed, at 0 K", "program": "dft", "known_error": "In our tests of r²SCAN on three strongly magnetic metals, the net moment's fall with pressure was within 12% of the measured one in two of them, but three times too small in YFe₂, and in 29 crystals whose d ln m/d ln V was 1 or more, another meta-GGA found no magnetic order in half, and typically differed by a factor of two in the rest."}, "notes": ["Its molecules, chains or layers are only weakly bound to one another, so the modulus, and any slope per GPa, is rough.", "The remaining notes are on the crystal's structure and ground state.", "Without a U, r²SCAN+rVV10 can turn an insulating oxide or halide with moments into a metal.", "r²SCAN+rVV10 can give a metal moments that are too large, or that the real one lacks, and can choose the wrong order."], "structure": {"origin_choice": 2, "cell": {"a": 3.309, "b": 5.08, "c": 6.843}, "sites": [["Ni", "2a", 0.25, 0.25, 0.1359], ["Se", "2b", 0.25, 0.75, 0.104], ["Cl", "2b", 0.25, 0.75, 0.6385]], "relaxed_in": "r²SCAN+rVV10", "starting_structure": "a calculated one, made by putting other elements into a structure from the Materials Project or the Crystallography Open Database and relaxing it with the learned potential PET-OMat"}, "values": {"log_moment_slope_with_log_volume": 0.69, "hydrostatic_bulk_modulus_GPa": 31.1}, "ground_state": {"method": "r²SCAN+rVV10", "program": "dft", "energy_above_hull_meV_per_atom": 117, "magnetic_order": "antiferromagnetic"}, "notes_on_the_results": {"notes": ["With 2% less and more volume (steps of 0.02 in ln V), and the shape and atoms relaxed, in the same magnetic order, the pressure changes by +0.69 and −0.55 GPa, which is a bulk modulus of 31.1 GPa. Each 1% of volume changes a by 0.10%, b by 0.19% and c by 0.71%.", "The integral of the spin density's size, which is 0.23 μB per atom, changes by −1.43% when squeezed and by +1.35% when stretched, so d ln m/d ln V is 0.69."]}, "run_times": {"this_property": ["r²SCAN+rVV10 relaxation in a fixed cell, 9 runs (12 atoms, 384 k-points, spin-polarised): from 30 s (2 steps) to 86 s (5 steps) on 16 vCPUs (Intel Xeon), summing to 9.0 min."]}}